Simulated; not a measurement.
{"formula": "C22H19CuN3O5S", "space_group": "P1", "property": "orbital make-up of the electronic states", "method": {"name": "r²SCAN+rVV10, with Löwdin's projections of the states", "program": "our DFT code", "known_error": "In our tests on 61 crystals, our DFT code and VASP agreed within 0.05 eV on a centre and 1 point on a share nine times in ten, but another choice of orbitals often changes a share by 10 to 60% of itself, and typically moves a centre by 0.1 eV, or by 0.3 for an early metal's d and 0.7 for a metal's p."}, "notes": ["Our DFT code projects the states on free atoms' orbitals, made orthogonal by Löwdin's method, and our own script averages over energy, so counts and shares are approximate.", "A shell's centre is the mean energy of the middle 80% of its filled states, over all its element's atoms, and its marks are the means around their 10% and 90% points. Its count includes its share of the bonds, so a formally empty shell has one too.", "Energies are from the valence-band top, and states are counted down to −12 eV. A shell may have gaps between its marks, so its centre is a mean and needn't be a level. Weight in a distant band can pull a mark far out, and the centre too.", "The shares of the highest filled and the lowest empty state are means over any states that are degenerate with them. Those within 0.3 eV can differ, since a flatter band nearby can outweigh that state.", "The rest of the states lies in shells that aren't named, such as most elements' outer s, or in no orbital, as between the atoms. Most metals' empty p shells aren't projected on, so their neighbours' counts and shares take in part of that weight.", "The remaining notes are on the crystal's structure and ground state.", "r²SCAN binds monovalent Cu in oxides too weakly against divalent Cu and the metal, by about 0.1 eV for each Cu atom in our test against measurement. So it makes Cu₂O unstable against CuO and Cu, though the real one is stable.", "Without a U, the gap in r²SCAN+rVV10 of a compound with moments on an open d shell can be several times too narrow.", "r²SCAN+rVV10 can choose the wrong magnetic order, or give one to a crystal that really has none."], "caution": "Some of these results are doubtful; see the notes after them.", "values": {"filled_shells": {"N 2p": {"electrons_per_atom": 3.6, "centre_eV": -4.74, "lower_mark_eV": -9.1, "upper_mark_eV": -0.9}, "H 1s": {"electrons_per_atom": 0.7, "centre_eV": -6.0, "lower_mark_eV": -10.0, "upper_mark_eV": -3.2}, "Cu 3d": {"electrons_per_atom": 9.3, "centre_eV": -2.35, "lower_mark_eV": -4.6, "upper_mark_eV": -0.9}, "C 2p": {"electrons_per_atom": 2.7, "centre_eV": -5.34, "lower_mark_eV": -9.5, "upper_mark_eV": -1.7}, "O 2p": {"electrons_per_atom": 4.8, "centre_eV": -3.68, "lower_mark_eV": -7.6, "upper_mark_eV": -1.3}, "S 3p": {"electrons_per_atom": 1.5, "centre_eV": -7.05, "lower_mark_eV": -10.0, "upper_mark_eV": -4.2}}, "shares_within_0.3_eV_of_the_valence_band_top_percent": {"N 2p": 36, "O 2p": 26, "Cu 3d": 18, "C 2p": 11, "H 1s": 2, "S 3p": 1, "the rest": 7}, "shares_within_0.3_eV_of_the_conduction_band_bottom_percent": {"Cu 3d": 53, "N 2p": 19, "O 2p": 10, "C 2p": 8, "H 1s": 1, "S 3p": 1, "the rest": 9}, "shares_of_the_highest_filled_state_percent": {"N 2p": 34, "Cu 3d": 24, "O 2p": 22, "C 2p": 9, "H 1s": 2, "S 3p": 1, "the rest": 8}, "shares_of_the_lowest_empty_state_percent": {"Cu 3d": 55, "N 2p": 18, "O 2p": 10, "C 2p": 5, "H 1s": 1, "S 3p": 1, "the rest": 10}, "other_spins_edge_below_the_valence_band_top_eV": 0.15, "other_spins_edge_above_the_conduction_band_bottom_eV": 0.31, "top_and_bottom_have_opposite_spins": true}, "structure": {"cell": {"a": 6.164, "b": 8.993, "c": 10.163, "alpha": 107.78, "beta": 105.27, "gamma": 103.92}, "sites": [["N", "1a", 0.0017, 0.0026, -0.0023], ["N", "1a", 0.088, 0.7693, 0.7492], ["N", "1a", 0.7427, 0.8075, 0.5596], ["H", "1a", 0.0937, 0.386, -0.0068], ["H", "1a", 0.206, 0.4291, 0.3565], ["H", "1a", 0.309, 0.1833, 0.871], ["H", "1a", 0.2737, 0.1873, 0.6468], ["H", "1a", 0.2924, 0.8214, 0.964], ["H", "1a", 0.3153, 0.3128, 0.0773], ["H", "1a", 0.3512, 0.7759, 0.2439], ["H", "1a", 0.4505, 0.4954, 0.6233], ["H", "1a", 0.4488, 0.0958, 0.1855], ["H", "1a", 0.4797, 0.9086, 0.5208], ["H", "1a", 0.5309, 0.6444, 0.8916], ["H", "1a", 0.5659, 0.5994, 0.1344], ["H", "1a", 0.6814, 0.3591, 0.7937], ["H", "1a", 0.7734, 0.2661, 0.4289], ["H", "1a", 0.8337, 0.4675, 0.707], ["H", "1a", 0.8852, 0.288, 0.7204], ["H", "1a", 0.8786, 0.4643, 0.1774], ["H", "1a", 0.965, 0.2201, 0.1382], ["H", "1a", 0.9463, 0.017, 0.4018], ["Cu", "1a", 0.8753, 0.901, 0.7807], ["C", "1a", 0.0424, 0.6883, 0.6032], ["C", "1a", 0.1063, 0.5066, 0.3946], ["C", "1a", 0.1288, 0.0702, 0.4092], ["C", "1a", 0.1393, 0.2748, 0.9915], ["C", "1a", 0.1682, 0.5871, 0.5509], ["C", "1a", 0.1782, 0.0449, 0.2797], ["C", "1a", 0.2592, 0.7534, 0.8486], ["C", "1a", 0.3132, 0.1662, 0.5461], ["C", "1a", 0.3484, 0.5717, 0.6586], ["C", "1a", 0.392, 0.6532, 0.8065], ["C", "1a", 0.4105, 0.1157, 0.2864], ["C", "1a", 0.4958, 0.7543, 0.3139], ["C", "1a", 0.5475, 0.2382, 0.5555], ["C", "1a", 0.5662, 0.8293, 0.4686], ["C", "1a", 0.5926, 0.2113, 0.4238], ["C", "1a", 0.6126, 0.6553, 0.2533], ["C", "1a", 0.7036, 0.1251, 0.9187], ["C", "1a", 0.7465, 0.3438, 0.7023], ["C", "1a", 0.7981, 0.6285, 0.3473], ["C", "1a", 0.8563, 0.7087, 0.501], ["C", "1a", 0.9284, 0.5264, 0.2963], ["C", "1a", 0.9536, 0.1591, 0.0244], ["O", "1a", 0.1447, 0.1888, 0.8502], ["O", "1a", 0.5909, 0.2177, 0.9552], ["O", "1a", 0.6308, 1.0034, 0.793], ["O", "1a", 0.7224, 0.9207, 0.1294], ["O", "1a", 0.9672, 0.7531, 0.0569], ["S", "1a", 0.9436, 0.9163, 0.1053]], "relaxed_in": "r²SCAN+rVV10", "starting_structure": "a measured one from the Crystallography Open Database"}, "ground_state": {"method": "r²SCAN+rVV10", "program": "our DFT code", "energy_above_hull_meV_per_atom": 224, "magnetic_order": "ferromagnetic", "kind_of_order_is_decided_in_this_method": false}, "notes_on_the_results": {"notes": ["What a shell has below the lowest energy that is counted, as in the 2s bands of N, O and F, is left out, so its count can be short. That limit may run through a band here, so the marks and centres of H 1s may depend on it.", "The remaining notes are on the crystal's structure and ground state.", "Its volume ends 6% smaller than in the measured structure from which it began. The calculation leaves out thermal and zero-point expansion.", "The magnetic order is undecided, since the lowest states are too close to rank with confidence."]}, "run_times": {"this_property": ["Our DFT code, r²SCAN+rVV10 single point with density of states (51 atoms, 45 k-points, 420-point k-mesh for the density of states, spin-polarised): 8.6 min on 16 vCPUs (AMD EPYC)."]}}